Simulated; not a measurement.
{"formula": "Hf3Zr5N8", "space_group": "R-3m", "property": "surface energy and work function", "of": {"face": "(0 0 0 1)", "terminations": ["half a plane of Zr, with 4 N at 1.37 Å beneath it as cut", "half a plane of Zr, with 4 N at 1.37 Å beneath it as cut"]}, "method": {"name": "r²SCAN on a slab", "program": "dft", "known_error": "In our r²SCAN tests, work functions were 0.2 eV too low on average and up to 0.7 (37 faces of 16 crystals), and five elements' mean surface energies within 21% of measurement; compounds' are untested."}, "notes": ["The surface stress is rough: in our test on one face of a metal, it went from 0.8 to 1.9 N/m with the mesh and the thickness.", "The cut leaves half of one plane on each side, and a face that ends in a whole plane can have very different values.", "The cut breaks 33.3 Zr–N (2.28 to 2.32 Å), 30.5 Zr–Zr (3.22 to 3.23 Å) and 25.0 Hf–Zr (3.23 Å) bonds per nm², for the two new faces together.", "The slab's two sides end in the same planes, but their atoms may lie differently, so its energy and stress are their means, and any pair of numbers has one for each.", "The slab is bare and stoichiometric. A learned potential (PET-OMat) chose its cut and starting positions, from which r²SCAN relaxed it, with its middle held. A reconstruction may have been missed, and no other thickness was tried.", "The values leave out spin–orbit coupling."], "values": {"mean_surface_energy_J_per_m2": 2.88, "work_function_eV": [3.86, 3.88], "mean_tensile_surface_stress_averaged_over_directions_N_per_m": 1.1, "outer_atoms_move_out_from_slab_middle_A": [{"Zr": -0.23}, {"Zr": -0.22}]}, "structure": {"cell": {"a": 6.449, "c": 15.844}, "sites": [["Hf", "9d", 0.5, 0, 0.5], ["Zr", "3a", 0, 0, 0], ["Zr", "3b", 0, 0, 0.5], ["Zr", "9e", 0.5, 0, 0], ["N", "6c", 0, 0, 0.2462], ["N", "18h", 0.1641, 0.8359, 0.0859]], "relaxed_in": "r²SCAN", "starting_structure": "a calculated one from the Alexandria database", "slab": {"atoms": 32, "thickness_A": 10.6, "surface_cell": {"a": 6.45, "b": 6.45, "gamma": 120.0}}}, "ground_state": {"method": "r²SCAN", "program": "dft", "energy_above_hull_meV_per_atom": 41, "magnetic_order": "none"}, "run_times": {"this_property": ["The learned potential PET-OMat, first guess at the structure, which DFT may not use (16 atoms): 7 s on 4 vCPUs (AMD EPYC).", "The learned potential PET-OMat, screening and relaxations of candidate slabs, 3 runs (at most 112 atoms): from 38 s (1 face) to 77 s (13 faces) on 16 vCPUs (AMD EPYC), summing to 2.6 min.", "r²SCAN relaxation in a fixed cell (48 atoms, 36 k-points, cell with vacuum, 5 steps): 6 s on one H100 GPU.", "r²SCAN single point (48 atoms, 81 k-points, cell with vacuum): 5 s on one H100 GPU.", "r²SCAN single point (16 atoms, 1,215 k-points): 3.8 min on 4 vCPUs (Intel Xeon Platinum 8488C).", "r²SCAN relaxation in a fixed cell, 2 runs (32 atoms, 36 k-points, cell with vacuum, 5 steps): 38 to 58 s each on 16 vCPUs (AMD EPYC).", "r²SCAN single point, 4 runs: from 19 s (16 atoms, 1,053 k-points) to 67 s (32 atoms, 81 k-points, cell with vacuum) on 16 vCPUs (AMD EPYC), summing to 2.6 min.", "Together these used 2.1 vCPU-hours and 11 s of an H100.", "These runs were for 3 cuts of its faces together."]}}